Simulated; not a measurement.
{"formula": "SrAuScTe3", "space_group": "P2_1/m", "property": "refractive index and optical absorption", "method": {"name": "r²SCAN+rVV10 by independent particles, moved to HSE06's gap, without excitons, local fields, phonons or spin–orbit coupling", "program": "dft", "known_error": "In our tests on 54 crystals with direct gaps over 1.2 eV, it missed the refractive index measured below the gap by 3% on average, while Abbe numbers were about a quarter too high, and absorption near the edge was often only half the measured."}, "notes": ["If p, d or f levels of Au and Te form a band edge, spin–orbit coupling mixes them, which can brighten a weak or forbidden transition, though not one that parity forbids, and can shrink the spread between polarisations.", "Coordinates of k are in the reciprocal axes of the conventional cell.", "The remaining notes are on the crystal's structure and ground state.", "Without spin–orbit coupling, a narrow gap in r²SCAN+rVV10 of a compound of Sb, Te, Hg or Tl can be too wide as well as too narrow.", "With spin–orbit coupling a gap in r²SCAN+rVV10 is usually too narrow, so it needn't be nearer the real one than the gap without."], "caution": "Some of these results are doubtful; see the notes after them.", "values": {"refractive_index_at_long_wavelengths": 3.19, "electronic_permittivity": 10.2, "refractive_index_at_589_nm": 3.9, "refractive_index_at_589_nm_by_polarisation": {"along b": 3.77, "at 22° from c": 3.88, "at 36° from a": 4.04}, "birefringence_at_long_wavelengths": 0.183, "birefringence_at_589_nm": 0.278, "abbe_number": null, "onset_of_direct_absorption_at_1_per_μm_eV": 0.88, "onset_above_band_gap_eV": 0.18, "onset_of_direct_absorption_at_10_per_μm_eV": 2.07, "direct_absorption_at_589_nm_per_μm": 11, "efficiency_of_an_ideal_solar_cell_0.5_μm_thick_by_direct_absorption_percent": 17.1}, "structure": {"cell": {"a": 8.304, "b": 4.259, "c": 10.095, "beta": 104.6}, "sites": [["Sr", "2e", 0.2146, 0.25, 0.2783], ["Au", "2e", 0.0831, 0.25, 0.591], ["Sc", "2e", 0.6816, 0.25, 0.1667], ["Te", "2e", 0.0863, 0.25, 0.8639], ["Te", "2e", 0.5697, 0.25, 0.8614], ["Te", "2e", 0.7131, 0.25, 0.4595]], "relaxed_in": "r²SCAN+rVV10", "starting_structure": "a calculated one from the Alexandria database"}, "ground_state": {"method": "r²SCAN+rVV10", "program": "dft", "energy_above_hull_meV_per_atom": 26, "magnetic_order": "none"}, "notes_on_the_results": {"notes": ["Every transition is moved up by 0.39 eV, which makes the least direct gap 0.85 eV, as in HSE06. The band gap in HSE06 is 0.69 eV, and without phonons nothing is absorbed between the two.", "The transition across r²SCAN+rVV10's least direct gap, at a point near k = (0.01, 0, 0.16), is weak: its Kane energy 2|p|²/m is 0.33 eV, as a mean over polarisations. The first transition at that point whose mean Kane energy is 1 eV or more lies 1.23 eV higher.", "Some polarisation reaches 1 per μm at 0.85 eV, and at 1.77 eV all of them do, a spread of 0.92 eV. The first polarisation lies along b and the last at 16° from c, 90° apart.", "Up to 8 eV, the mean ε₂, smoothed, has a peak of 12 at 3.4 eV.", "Light of 589 nm lies above the direct gap, so the index there is the real part of a complex one, which we haven't tested and which can change fast with the wavelength. The mean index rises by 0.0666 from 656 to 486 nm, for an Abbe number of 43.6, which doesn't count, since the crystal absorbs at or near those wavelengths.", "Sunlight (AM1.5G) offers 60.9 mA/cm² above the band gap of 0.69 eV, of which a film 500 nm thick on a mirror, with no reflection at its front, absorbs 45.5 by direct transitions. With only the radiative loss of a perfect absorber with that gap, a film's efficiency would be 17.1%.", "Spin–orbit coupling, which is left out, narrows the least direct gap by 0.11 eV, and may move the onsets by as much.", "The onsets share the error of HSE06's gap. In our tests on 27 semiconductors to which it gave under 1 eV, HSE06 missed the measured gap by 0.2 eV on average."]}, "run_times": {"this_property": ["HSE06 single point with band energies (12 atoms, 48 k-points, bands at 3 k-points): 51 s on 16 vCPUs (AMD EPYC).", "r²SCAN+rVV10 single point with independent-particle optics, 2 runs (12 atoms, 96 k-points): 26 s (1 k-point for the optics, 36 empty bands) and 5.3 min (82 empty bands) on 16 vCPUs (AMD EPYC).", "Together these used 1.8 vCPU-hours."]}}